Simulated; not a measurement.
{"formula": "Hf2Ru5SiB2", "space_group": "P4/mbm", "property": "band gap", "method": {"name": "HSE06, without phonons or spin–orbit coupling", "program": "dft", "known_error": "In our tests HSE06 closed several narrow gaps, of up to 0.3 eV, and an optical one of 0.75 eV. A zero can also be false where the real crystal has a lower symmetry."}, "values": {"band_gap_eV": 0.0}, "structure": {"cell": {"a": 9.24, "c": 3.025}, "sites": [["Hf", "4g", 0.1754, 0.6754, 0], ["Ru", "2c", 0, 0.5, 0.5], ["Ru", "8j", 0.069, 0.2111, 0.5], ["Si", "2a", 0, 0, 0], ["B", "4g", 0.3756, 0.8756, 0]], "relaxed_in": "r²SCAN", "starting_structure": "a calculated one from the Alexandria database"}, "ground_state": {"method": "r²SCAN", "program": "dft", "energy_above_hull_meV_per_atom": 0, "band_gap_eV": 0.0, "band_gap_with_spin_orbit_eV": 0.0, "magnetic_order": "none"}, "run_times": {"this_property": ["HSE06 single point with band energies (20 atoms, 81 k-points, bands at 11 k-points): 93 s on 16 vCPUs (AMD EPYC)."]}}